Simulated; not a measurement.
{"formula": "ZnCoF5", "space_group": "P-1", "property": "orbital make-up of the electronic states", "method": {"name": "r²SCAN+U (U = 2.3 eV on Co), with Löwdin's projections of the states", "program": "our DFT code", "known_error": "In our tests on eleven compounds of Cr to Ni, VASP's U, which acts on other orbitals than our DFT code's, gave the d states 1 to 9 points more of the valence edge, in one made the lowest empty state another band's, and moved the d states' centre up by up to 0.4 eV and the anion's p down by up to 0.6 in the five where those were compared, while another choice of orbitals often changes a share by 10 to 60% of itself."}, "notes": ["Our DFT code projects the states on free atoms' orbitals, made orthogonal by Löwdin's method, and our own script averages over energy, so counts and shares are approximate.", "A shell's centre is the mean energy of the middle 80% of its filled states, over all its element's atoms, and its marks are the means around their 10% and 90% points. Its count includes its share of the bonds, so a formally empty shell has one too.", "What a shell has below the lowest energy that is counted, as in the 2s bands of N, O and F, is left out, so its count can be short.", "In our tests against measurement (in arXiv:1505.05245 and arXiv:2007.11150), r²SCAN put the d states of Zn and Cd 1.6 to 3.2 eV too high.", "Energies are from the valence-band top, and states are counted down to −12 eV, or −17 for Zn 3d. A shell may have gaps between its marks, so its centre is a mean and needn't be a level. Weight in a distant band can pull a mark far out, and the centre too.", "The U lowers the filled states of the shell that it acts on and raises the empty ones, so these figures depend on its size.", "The shares of the highest filled and the lowest empty state are means over any states that are degenerate with them. Those within 0.3 eV can differ, since a flatter band nearby can outweigh that state.", "The rest of the states lies in shells that aren't named, such as most elements' outer s, or in no orbital, as between the atoms. Most metals' empty p shells aren't projected on, so their neighbours' counts and shares take in part of that weight.", "The remaining notes are on the crystal's structure and ground state.", "In our tests on five chlorides and bromides, the gap in r²SCAN with a U was up to 1.5 eV too narrow. We have tested no fluoride, whose gap may be several eV too narrow.", "r²SCAN+U can choose the wrong magnetic order, or give one to a crystal that really has none."], "caution": "The crystal's structure or ground state is in some doubt; see the notes after the results.", "structure": {"cell": {"a": 5.132, "b": 5.308, "c": 7.204, "alpha": 109.78, "beta": 96.46, "gamma": 107.99}, "sites": [["Zn", "2i", 0.4652, 0.2374, 0.7644], ["Co", "1a", 0, 0, 0], ["Co", "1g", 0, 0.5, 0.5], ["F", "2i", 0.1142, 0.8728, 0.7407], ["F", "2i", 0.1798, 0.3608, 0.6521], ["F", "2i", 0.2717, 0.9059, 0.1204], ["F", "2i", 0.292, 0.3539, 0.0372], ["F", "2i", 0.3482, 0.7125, 0.4508]], "relaxed_in": "r²SCAN+U (U = 2.3 eV on Co)", "starting_structure": "a calculated one from the Alexandria database"}, "values": {"filled_shells": {"Zn 3d": {"electrons_per_atom": 9.9, "centre_eV": -3.14, "lower_mark_eV": -4.7, "upper_mark_eV": -1.3}, "Co 3d": {"electrons_per_atom": 6.6, "centre_eV": -4.8, "lower_mark_eV": -7.0, "upper_mark_eV": -1.2}, "F 2p": {"electrons_per_atom": 5.7, "centre_eV": -2.79, "lower_mark_eV": -5.4, "upper_mark_eV": -1.1}}, "shares_within_0.3_eV_of_the_valence_band_top_percent": {"F 2p": 62, "Zn 3d": 19, "Co 3d": 17, "the rest": 2}, "shares_within_0.3_eV_of_the_conduction_band_bottom_percent": {"Co 3d": 87, "F 2p": 12}, "shares_of_the_highest_filled_state_percent": {"F 2p": 61, "Zn 3d": 19, "Co 3d": 18, "the rest": 1}, "shares_of_the_lowest_empty_state_percent": {"Co 3d": 87, "F 2p": 12}}, "ground_state": {"method": "r²SCAN+U", "program": "our DFT code", "energy_above_hull_meV_per_atom": 33, "magnetic_order": "antiferromagnetic"}, "notes_on_the_results": {"notes": ["The remaining notes are on the crystal's structure and ground state.", "The electrons with a U may settle in several states, and this is the lowest that a search found in this cell."]}, "run_times": {"this_property": ["Our DFT code, r²SCAN+U single point with density of states (28 atoms, 60 k-points, 594-point k-mesh for the density of states, spin-polarised): 3.8 min on 16 vCPUs (AMD EPYC)."]}}